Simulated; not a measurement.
{"formula": "BaCu2SiS4", "space_group": "I222", "property": "Seebeck coefficient against doping and temperature", "of": {"carriers": "electrons"}, "method": {"name": "Boltzmann equation at a constant relaxation time, on r²SCAN's bands with spin–orbit coupling", "program": "The DFT code and BoltzTraP2 26.3.1", "known_error": "In our only tests with gaps over 1 eV in r²SCAN, on three oxides and TiCoSb, whose gaps reach 2.2 eV, it fell short of all 14 measured coefficients, typically by a third."}, "notes": ["BoltzTraP2 interpolated the bands from 112 k-points that symmetry leaves distinct, and misses further points near the edges by about 1 meV.", "Each mass is that of one parabolic band with as many electrons and the same conductivity or Seebeck coefficient.", "The values without an axis are for grains of all orientations side by side.", "While one sign of carrier conducts, the coefficient depends on how the relaxation time changes with energy, and not on its length. The second set of values has scattering in proportion to the density of states, which in doped crystals missed measurements by more, nearly always falling short, and sometimes had the wrong sign.", "Doping only moves the Fermi level in the static crystal's bands, which is crude at 10²¹ per cm³. Phonon drag and polarons are left out, and whether the crystal can be so doped or so heated isn't calculated.", "The remaining notes are on the crystal's structure and ground state.", "r²SCAN puts Cu's and Ag's filled d levels too high, so such a compound's gap is typically 0.6 to 1.1 eV too narrow, and can close."], "caution": "Some of these results are doubtful; see the notes after them.", "values": {"net_doping_per_cm3": [1e+18, 1e+19, 1e+20, 1e+21], "seebeck_coefficient_microvolt_per_K": {"300 K": [-397, -207, -70, -31], "600 K": [-495, -300, -136, -56], "900 K": [-564, -368, -191, -78]}, "seebeck_coefficient_with_scattering_by_density_of_states_microvolt_per_K": {"300 K": [-346, -162, -31, 11], "600 K": [-433, -239, -70, 11], "900 K": [-485, -289, -108, 4]}, "seebeck_coefficient_by_axis_microvolt_per_K": {"a": {"300 K": [-397, -207, -72, -42], "600 K": [-500, -305, -144, -72], "900 K": [-577, -381, -207, -97]}, "b": {"300 K": [-397, -207, -70, 7], "600 K": [-493, -298, -130, -3], "900 K": [-550, -354, -171, -24]}, "c": {"300 K": [-396, -206, -68, -32], "600 K": [-493, -298, -133, -57], "900 K": [-561, -365, -188, -76]}}, "conductivity_over_relaxation_time_1e18_per_ohm_m_s": {"300 K": [0.061, 0.6, 5.6, 38], "600 K": [0.058, 0.58, 5.5, 37], "900 K": [0.054, 0.53, 5.0, 34]}, "conductivity_over_relaxation_time_by_axis_1e18_per_ohm_m_s": {"a": {"300 K": [0.057, 0.56, 5.4, 48], "600 K": [0.055, 0.55, 5.3, 46], "900 K": [0.053, 0.53, 5.2, 44]}, "b": {"300 K": [0.043, 0.43, 4.0, 17], "600 K": [0.041, 0.41, 3.8, 16], "900 K": [0.037, 0.37, 3.4, 15]}, "c": {"300 K": [0.082, 0.81, 7.5, 49], "600 K": [0.078, 0.77, 7.2, 48], "900 K": [0.071, 0.71, 6.6, 44]}}, "undoped_seebeck_coefficient_microvolt_per_K": {"900 K": -194}, "undoped_seebeck_coefficient_with_scattering_by_density_of_states_microvolt_per_K": {"900 K": -358}, "undoped_seebeck_coefficient_by_axis_microvolt_per_K": {"a": {"900 K": -370}, "b": {"900 K": 133}, "c": {"900 K": -324}}, "undoped_conductivity_over_relaxation_time_1e18_per_ohm_m_s": {"900 K": 0.0008}, "undoped_conductivity_over_relaxation_time_by_axis_1e18_per_ohm_m_s": {"a": {"900 K": 0.00069}, "b": {"900 K": 0.00076}, "c": {"900 K": 0.00096}}, "undoped_carriers_of_each_sign_per_cm3": {"900 K": 9000000000000000.0}, "fermi_level_above_the_conduction_band_bottom_eV": {"300 K": [-0.05, 0.02, 0.16, 0.47], "600 K": [-0.16, -0.04, 0.13, 0.46], "900 K": [-0.3, -0.12, 0.09, 0.43]}, "conductivity_mass_in_electron_masses": {"300 K": [0.47, 0.47, 0.5, 0.74], "600 K": [0.49, 0.49, 0.52, 0.77], "900 K": [0.53, 0.53, 0.56, 0.82]}, "seebeck_mass_in_electron_masses": {"300 K": [0.47, 0.47, 0.52, 1.0], "600 K": [0.51, 0.51, 0.57, 0.94], "900 K": [0.57, 0.58, 0.64, 0.9]}, "highest_power_factor_over_relaxation_time_1e10_W_per_m_K2_s": {"300 K": 3.6, "600 K": 12, "900 K": 23}, "doping_at_that_power_factor_per_cm3": {"300 K": 1e+21, "600 K": 5e+20, "900 K": 5e+20}, "seebeck_coefficient_at_that_power_factor_microvolt_per_K": {"300 K": -31, "600 K": -72, "900 K": -109}, "with_a_coefficient_of_at_least_100_microvolt_per_K": {"highest_power_factor_over_relaxation_time_1e10_W_per_m_K2_s": {"300 K": 2.9, "600 K": 11}, "doping_at_that_power_factor_per_cm3": {"300 K": 3e+19, "600 K": 2e+20}, "seebeck_coefficient_at_that_power_factor_microvolt_per_K": {"300 K": -133, "600 K": -102}}, "gap_of_these_bands_eV": 1.38}, "structure": {"cell": {"a": 6.107, "b": 7.279, "c": 8.046}, "sites": [["Ba", "2a", 0, 0, 0], ["Cu", "4j", 0, 0.5, 0.1627], ["Si", "2c", 0, 0, 0.5], ["S", "8k", 0.2029, 0.1678, 0.6554]], "relaxed_in": "r²SCAN", "starting_structure": "a calculated one, made by putting other elements into a structure from the Materials Project or the Crystallography Open Database and relaxing it with the learned potential PET-OMat"}, "ground_state": {"method": "r²SCAN", "program": "dft", "energy_above_hull_meV_per_atom": 39, "magnetic_order": "none"}, "notes_on_the_results": {"notes": ["The bands have a gap of 1.38 eV, against a gap of 1.38 eV without spin–orbit coupling.", "Within 0.3 eV of their bottom, the conduction bands have minima at the zone-boundary point k = (0, 0, 1) (one valley) and at Γ (one valley, 0.20 eV higher). Here k is in the reciprocal axes of the conventional cell. Valleys with a barrier of under 15 meV between them count as one.", "The undoped values hang on the gap, and the coefficient above all on the assumption that electrons and holes have the same relaxation time. At 900 K they hold only for a perfect crystal, since a real one's defects can outnumber so few carriers. At 300 and 600 K the gap is too wide for the sums to give them.", "The highest power factor is sought among the dopings of 10¹⁷ to 10²¹ per cm³ that give the coefficient the carriers' own sign, and leave the Fermi level within 0.5 eV of the gap. At 300 K it is still rising at one of those limits. At 300 and 600 K its coefficient is under 100 μV/K in size, so the carriers' own conduction of heat would leave a poor thermoelectric."]}, "run_times": {"this_property": ["r²SCAN+SOC single point with band energies, 3 runs (8 atoms, 4×4×4 k-mesh): from 9 s (bands at 31 k-points) to 14 s (bands at 46 k-points) on 16 vCPUs (AMD EPYC), summing to 33 s.", "BoltzTraP2, band interpolation and Boltzmann transport (8 atoms, 8 bands, 112 irreducible k-points): 6 s on 4 vCPUs (AMD EPYC).", "BoltzTraP2, band interpolation and search for valleys (8 atoms, 8 bands, 112 irreducible k-points): 3 s on 4 vCPUs (AMD EPYC).", "Together these used 9.4 vCPU-minutes."]}}